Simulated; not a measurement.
{"formula": "Tl4Ta2S11", "space_group": "P-1", "property": "the gap in a hybrid made for molecules, with unscreened exchange at long range", "method": {"name": "a long-range corrected hybrid, starting from the crystal as relaxed in r²SCAN+rVV10", "program": "dft", "settings": {"hybrid": "CAM-B3LYP"}, "run_in": "CAM-B3LYP", "as_run": ["The DFT code calculated the crystal as relaxed in r²SCAN+rVV10, with no atom moved, in CAM-B3LYP, which has 19% exact exchange at short range and 65% at long range, with parameters fitted to molecules."], "in_general": "CAM-B3LYP (Yanai et al., 2004) and LC-ωPBE (Vydrov and Scuseria, 2006) lack a crystal's screening. Spin–orbit coupling and zero-point motion are left out. Allowing for those, in our tests CAM-B3LYP's gaps were 1 to 3 eV too wide in semiconductors and main-group oxides, and LC-ωPBE's 4 to 5, reaching 5 and 7 with partly filled d shells. CAM-B3LYP was within about 1 eV in alkali halides and alkaline-earth fluorides. The DFT code gives the levels and the moments. Our own scripts find the band edges, taking levels between the k-mesh's points from a like hybrid of shorter range.", "caveats": ["Spin–orbit coupling, which is left out, may narrow this gap. In our tests on 202 insulators with thallium, pooled over methods from PBE and r²SCAN to hybrids and G₀W₀, it took 0.15 eV off the gap in the median, and up to 1.0."]}, "notes": ["The DFT code calculated the crystal as relaxed in r²SCAN+rVV10, with no atom moved, in CAM-B3LYP, which has 19% exact exchange at short range and 65% at long range, with parameters fitted to molecules."], "structure": {"cell": {"a": 7.716, "b": 8.872, "c": 13.251, "alpha": 73.02, "beta": 88.76, "gamma": 85.9}, "sites": [["Tl", "2i", 0.0035, 0.278, 0.3834], ["Tl", "2i", 0.2494, 0.5902, 0.9169], ["Tl", "2i", 0.2819, 0.0278, 0.9316], ["Tl", "2i", 0.4347, 0.2391, 0.522], ["Ta", "2i", 0.1644, 0.8887, 0.3105], ["Ta", "2i", 0.3824, 0.631, 0.198], ["S", "2i", 0.0295, 0.3208, 0.616], ["S", "2i", 0.0966, 0.9337, 0.7484], ["S", "2i", 0.1028, 0.5589, 0.1532], ["S", "2i", 0.1081, 0.8003, 0.1318], ["S", "2i", 0.1322, 0.1381, 0.1693], ["S", "2i", 0.2296, 0.9593, 0.4571], ["S", "2i", 0.2307, 0.5989, 0.3903], ["S", "2i", 0.3826, 0.5156, 0.685], ["S", "2i", 0.4583, 0.3467, 0.257], ["S", "2i", 0.4666, 0.8675, 0.2465], ["S", "2i", 0.4813, 0.2994, 0.9636]], "relaxed_in": "r²SCAN+rVV10", "starting_structure": "a measured one from the Crystallography Open Database"}, "values": {"band_gap_by_CAM-B3LYP_in_eV": 4.84}, "notes_on_the_results": {"notes": ["Band gap (CAM-B3LYP): 4.84 eV, indirect, from Γ to the zone-boundary point k = (0, 0, 0.5). At their nearest, the two edges' k-points lie 0.25 Å⁻¹ apart. The least direct gap is 4.90 eV, at a point near k = (0.15, −0.17, 0.03). Spin–orbit coupling, which is left out, may narrow this gap. In our tests on 202 insulators with thallium, pooled over methods from PBE and r²SCAN to hybrids and G₀W₀, it took 0.15 eV off the gap in the median, and up to 1.0. r²SCAN+rVV10's own gap is 1.59 eV, from a point near k = (−0.16, 0.21, 0.04) to the zone-boundary point k = (0, 0, 0.5), and its least direct gap is 1.64 eV. Here k is in the reciprocal axes of the conventional cell."]}, "run_times": {"this_calculation": ["CAM-B3LYP single point (34 atoms, 8 k-points): 4.8 min on 32 vCPUs (AMD EPYC).", "The DFT code, double-range-separated hybrid single point with band energies (34 atoms, 8 k-points, bands at 8 k-points): 7.0 min on 32 vCPUs (AMD EPYC).", "Together these used 6.3 vCPU-hours."]}}